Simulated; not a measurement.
{"formula": "CeNpS3", "space_group": "Pnma", "property": "altermagnetism and spin splitting", "method": {"name": "r²SCAN", "program": "dft", "known_error": "Its classing of a given order agreed with a second analysis for all 137 antiferromagnets in our tests, so it is as sure as the calculated order and structure."}, "notes": ["These values belong to the calculated collinear order, which may well not be the real one, and another order would have others.", "The values leave out spin–orbit coupling.", "The remaining notes are on the crystal's structure and ground state.", "r²SCAN leaves the 4f electron of trivalent Ce at the Fermi level, which can make an insulator a metal. A partly filled 4f shell has several states in r²SCAN, and a calculation can end in one that is up to 0.1 eV per atom above the lowest.", "A partly filled 5f shell has several states in r²SCAN, and a calculation can end in one that is up to 0.1 eV per atom above the lowest, with another gap and another ranking of the magnetic orders.", "The moments on neptunium are the spins alone, without the orbital moment, which opposes the spin and is usually as large or larger. The real moments on neptunium, and their order, may be quite different, or they may vanish.", "r²SCAN puts the filled 5f levels of neptunium too high and the empty ones too low, so the real gap may be much wider than r²SCAN's.", "r²SCAN can choose the wrong magnetic order, or give one to a crystal that really has none."], "caution": "The crystal's structure or ground state is in some doubt; see the notes after the results.", "structure": {"cell": {"a": 7.534, "b": 4.078, "c": 15.5}, "sites": [["Ce", "4c", 0.1388, 0.25, 0.2051], ["Np", "4c", 0.2644, 0.25, 0.9569], ["S", "4c", 0.0111, 0.25, 0.3932], ["S", "4c", 0.1499, 0.25, 0.7815], ["S", "4c", 0.3743, 0.25, 0.5651]], "relaxed_in": "r²SCAN", "starting_structure": "a calculated one from the Alexandria database"}, "values": {"is_altermagnet": false, "largest_spin_moment_within_a_sphere_μB": 3.61, "best_other_order_less_best_altermagnet_meV_per_magnetic_atom": -11}, "ground_state": {"method": "r²SCAN", "program": "dft", "energy_above_hull_meV_per_atom": 5, "magnetic_order": "antiferromagnetic", "kind_of_order_is_decided_in_this_method": false}, "notes_on_the_results": {"notes": ["In the calculated order, Np spins are opposed in all of the Np–Np pairs at 4.08 Å and in half at 4.31 Å. In the calculated order, Ce spins are parallel out to 4.02 Å, and opposed in all of the Ce–Ce pairs at 4.08 Å and in all at 5.72 Å. The real crystal's pattern can be another.", "It isn't an altermagnet, since a translation takes one spin's atoms to the other's, which makes the two spins' bands the same at every k-point. Of the orders that were searched, the best altermagnet lies 11 meV per Ce or Np atom higher. That compares the best order of each sort on the structure and k-points of the search's rougher runs, and so leaves out what each gains by relaxing.", "The remaining notes are on the crystal's structure and ground state.", "The magnetic order is undecided, since the lowest states are too close to rank with confidence.", "In its magnetic order, a distortion shifts atoms by up to 0.01 Å, which is averaged out in the structure that is given."]}}